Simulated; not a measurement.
{"formula": "MoN", "space_group": "P6_3mc", "property": "the elastic constants, and the bulk, shear and Young's moduli", "method": {"name": "small strains, starting from the crystal as relaxed in PBE+D3", "program": "our DFT code", "run_in": "PBE+D3", "as_run": ["Our DFT code strained the relaxed crystal, in PBE+D3."], "in_general": "The cell is strained slightly along each independent direction, its atoms are relaxed, and the elastic constants are read from the stresses, in the ground state's own method and magnetic order. The moduli are Hill's means for a dense polycrystal at 0 K. They say how a perfect crystal gives at first, and nothing of when it yields or breaks. Our DFT code, VASP or ABINIT gives the forces and stresses, and our own scripts fit the constants to them. Outside our DFT code they also relax the atoms, and they correct VASP's stress for its cutoff."}, "notes": ["Our DFT code strained the relaxed crystal, in PBE+D3."], "values": {"bulk_modulus_in_GPa": 355, "shear_modulus_in_GPa": 227, "Young's_modulus_in_GPa": 560}, "structure": {"cell": {"a": 5.693, "c": 5.637}, "sites": [["Mo", "2a", 0, 0, 0], ["Mo", "6c", 0.4893, 0.5107, 0.0067], ["N", "2b", "1/3", "2/3", 0.7357], ["N", "6c", 0.1666, 0.8334, 0.2618]], "relaxed_in": "PBE+D3", "starting_structure": "a measured one from the Crystallography Open Database"}, "notes_on_the_results": {"notes": ["Elastic constants in GPa (atoms relaxed under strains of about 2%, x along a and y in the plane of a and b): C₁₁ = 566, C₁₂ = 201, C₁₃ = 233, C₃₃ = 772, C₄₄ = 281.", "A polycrystal, by Hill's mean: bulk modulus 355 GPa, shear modulus 227 GPa, Young's modulus 560 GPa, Poisson's ratio 0.24."]}, "run_times": {"this_calculation": ["Our DFT code, PBE+D3 relaxation in a fixed cell for the elastic constants, 4 runs (16 atoms, 12×12×12 k-mesh): from 60 s (5 steps) to 7.6 min (10 steps) on 16 vCPUs (Intel Xeon), summing to 16 min."]}}